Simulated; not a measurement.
{"formula": "K3TaO4", "space_group": "I-42m", "property": "spin–orbit splittings at the band edges", "method": {"name": "r²SCAN with spin–orbit coupling", "program": "dft", "known_error": "In our tests on 11 semiconductors with no atom heavier than tellurium, r²SCAN's split-off energies were typically 5% under the measured ones (in Carrier and Wei, arXiv:cond-mat/0403409), while its gaps are usually too narrow, and its spin splittings have had only one test against measurement (Sakano et al., arXiv:1205.3005)."}, "notes": ["The bands, and so the gap, were made self-consistent with spin–orbit coupling, with no atom moved.", "Coordinates of k are in the reciprocal axes of the conventional cell.", "The remaining notes are on the crystal's structure and ground state.", "In a wide-gap oxide of Ti, V, Nb, Ta, Mo or W, the gap in r²SCAN is typically 0 to 15% below the measured edge of absorption, by our tests."], "caution": "The crystal's structure or ground state is in some doubt; see the notes after the results.", "structure": {"cell": {"a": 5.686, "c": 10.727}, "sites": [["K", "2a", 0, 0, 0], ["K", "4d", 0, 0.5, 0.25], ["Ta", "2b", 0, 0, 0.5], ["O", "8i", 0.1894, 0.1894, 0.4005]], "relaxed_in": "r²SCAN", "starting_structure": "a calculated one from the Open Quantum Materials Database"}, "values": {"r²SCAN_gap_without_the_coupling_eV": 3.98, "r²SCAN_gap_with_the_coupling_eV": 3.98, "valence_top_at": "zone-boundary point k = (0, 0, 1)", "conduction_bottom_at": "Γ", "valence_spin_splitting_meV": 0, "valence_spin_splitting_coefficient_α_eV_Å": "under 0.05", "conduction_spin_splitting_meV": 0, "conduction_spin_splitting_coefficient_α_eV_Å": "under 0.05"}, "ground_state": {"method": "r²SCAN", "program": "dft", "energy_above_hull_meV_per_atom": 49, "magnetic_order": "none"}, "notes_on_the_results": {"notes": ["Without the coupling, the valence edge at the zone-boundary point k = (0, 0, 1) has three levels within 106 meV. With it, the second pair of levels there lies 103 meV lower than the first, and the third 108 meV lower. The closest fit to one threefold level has a split-off energy of 6.4 meV. That doesn't count as a value, since unrelated levels can fit so small an energy by chance.", "Without the coupling, the conduction edge isn't a threefold level that lies clear of the other bands, so it gets no split-off energy.", "Spins at the valence edge: the band's two branches lie within 1 meV of each other. Near the zone-boundary point k = (0, 0, 1) they have no splitting that is linear in k, or one with a coefficient under 0.05 eV Å.", "Spins at the conduction edge: the band's two branches lie within 1 meV of each other. Near Γ they have no splitting that is linear in k, or one with a coefficient under 0.05 eV Å.", "The remaining notes are on the crystal's structure and ground state.", "The crystal lies 49 meV per atom above another structure of this formula, one built by analogy with a form of K₃BiO₄, in space group P-1."]}, "run_times": {"this_property": ["r²SCAN+SOC single point with band energies (8 atoms, 75 k-points, with a search for the band edges over many further k-points): 15 s on 16 vCPUs (Intel Xeon)."]}}